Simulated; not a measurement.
{"formula": "SrScPt2Ga", "space_group": "I-4m2", "property": "optical response and colour of a metal", "method": {"name": "r²SCAN", "program": "dft", "known_error": "In our tests on 21 metals, its reflectance near 633 nm missed the measured one by 4 percentage points in the median, but by 19 to 28 in copper, TiN and AuAl₂, and in an earlier test by 38 in VN."}, "notes": ["The spectrum is that of independent particles, without local fields or spin–orbit coupling. The free electrons' damping isn't calculated, but taken as 0.1 eV. The transitions between bands are smeared by 0.1 eV, and their lifetimes, which would smooth peaks and dips, are left out.", "A reflectance is a flat surface's at normal incidence, and the colour is that of its mirror reflection in daylight. They and ε are means over polarisations. The film is free-standing and has that mean ε, and the sunlight is AM1.5G. The sphere is far smaller than the wavelength, and a value for a range is a mean over photon energy. The dip is the lowest clear local minimum from 390 to 750 nm, and its place is only rough.", "The lowest plasmon is taken as the first energy at which ε₁ rises through zero with an ε₂ under 2, or under 5 if that zero is sharp. The strongest peak of energy loss can lie far higher. Over 8 eV ε₁ often grazes zero, so the plasmon can be many eV wide, and another zero could have counted. Its energy hasn't been tested against measurement."], "values": {"unscreened_plasma_energy_of_free_electrons_eV": 4.01, "least_unscreened_plasma_energy_over_polarisations_eV": 3.84, "polarisation_of_plasmon_and_onset": "none, as they are those of the mean ε", "lowest_plasmon_eV": 13.1, "interband_onset_eV": null, "reflectance_percent": {"450 nm": 35, "550 nm": 46, "633 nm": 42, "650 nm": 43}, "permittivity_at_633_nm": {"ε1": 1.4, "ε2": 12}, "dip_in_reflectance": {"wavelength_nm": 450, "reflectance_percent": 35}, "interband_ε2": {"0.5 eV": 53, "0.75 eV": 24, "1 eV": 19, "1.25 eV": 21, "1.5 eV": 16, "2 eV": 12, "3 eV": 11, "5 eV": 7.4}, "colour_CIELAB": {"L*": 72, "a*": -6, "b*": 8, "C*": 10}, "sunlight_absorbed_by_an_opaque_piece_percent": 48, "daylight_through_a_10_nm_film_percent": 35, "width_of_hyperbolic_range_eV": 0.0, "absorption_of_a_small_sphere_in_water_um2_per_um3": {"400 to 700 nm": 19, "700 to 1350 nm": 8.7}, "mean_interband_ε2_from_800_to_2500_nm": 23}, "structure": {"cell": {"a": 4.232, "c": 11.861}, "sites": [["Sr", "2a", 0, 0, 0], ["Sc", "2c", 0, 0.5, 0.25], ["Pt", "4e", 0, 0, 0.386], ["Ga", "2d", 0, 0.5, 0.75]], "relaxed_in": "r²SCAN", "starting_structure": "a calculated one from the Alexandria database"}, "ground_state": {"method": "r²SCAN", "program": "dft", "energy_above_hull_meV_per_atom": 38, "magnetic_order": "none"}, "notes_on_the_results": {"notes": ["The free electrons' plasma energy is 4.01 eV (4.1 across c and 3.8 along c). The mean ε₁ first rises through zero at 1.85 eV, but with an ε₂ of 11 that is too damped to count as a plasmon. The lowest zero that is sharp, or has little loss, is the plasmon at 13.10 eV. By axis, the lowest plasmons are: 7.80 eV (a zero at 1.82 eV is too damped) across c and none under 8 eV (a zero at 1.00 eV is too damped) along c.", "Up to 8 eV, the mean ε₂ of the transitions between bands has a local peak of 13 at 3.4 eV. It is already over 1 at 0.3 eV, the lowest energy that is looked at, so no onset is given. A clear window, in which it stays under 1 just above the plasmon, is looked for only where the plasmon lies under 5 eV.", "At 633 nm, by axis, ε is 1.4 + 9.3i across c and 1.4 + 18i along c. Depending on the polarisation, it reflects 38% across c and 50% along c, a contrast of 12 points.", "Between 0.5 and 5 eV, a small sphere of it in water absorbs with its most prominent peak at 4.80 eV, where its cross-section for each volume is 63 μm² per μm³ and ε is −0.95 + 5.0i for the polarisation that absorbs most. The sphere's plasmon needs ε₁ near −3.5 and a small ε₂.", "From 3.33 eV to 4.96 eV, ε₁ is negative for one polarisation and positive for another, and that is the widest of several such stretches. But to count as hyperbolic it has to be larger in size than ε₂ in both, and no such range is 0.05 eV wide. Within that stretch it comes nearest at 3.45 eV, where ε is 3.2 + 11i across c and −4.9 + 17i along c."]}, "run_times": {"this_property": ["r²SCAN single point with independent-particle optics (5 atoms, 576 k-points, 88 bands, k·p interpolation between the k-points): 44 s on 4 vCPUs (AMD EPYC)."]}}